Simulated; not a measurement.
{"formula": "Sc4MgAg", "space_group": "P4/mmm", "property": "Bader charges", "method": {"name": "r²SCAN, with Bader's analysis of the density", "program": "our DFT code", "known_error": "In our tests on over 100 crystals, our DFT code's and VASP's mean charges of an element differed by 0.01 e in the median, and by about 0.3 e at most, in perchlorates, where our DFT code's match a calculation with all the electrons."}, "notes": ["A Bader charge is not an oxidation state: in a salt it's usually smaller, and in an alloy it also counts how the atoms share the space.", "Our own script averages the atoms' charges, and gives any maximum of the density on a bond between two like atoms of a non-metal or metalloid to those atoms.", "Electrons between the atoms, as in an electride, count as an atom's unless the density has a maximum there.", "The remaining notes are on the crystal's structure and ground state.", "r²SCAN can give a metal moments that are too large, or that the real one lacks, and can choose the wrong order."], "caution": "Some of these results are doubtful; see the notes after them.", "structure": {"cell": {"a": 3.367, "c": 12.098}, "sites": [["Sc", "2g", 0, 0, 0.3552], ["Sc", "2h", 0.5, 0.5, 0.1745], ["Mg", "1a", 0, 0, 0], ["Ag", "1d", 0.5, 0.5, 0.5]], "relaxed_in": "r²SCAN", "starting_structure": "a calculated one from the Alexandria database"}, "values": {"mean_charges_e": {"Sc": null, "Mg": -0.71, "Ag": -1.7}, "mean_basin_volumes_Å3": {"Sc": 18.4, "Mg": 27.7, "Ag": 29.6}, "electrons_outside_the_atoms_per_formula_unit": null}, "ground_state": {"method": "r²SCAN", "program": "our DFT code", "energy_above_hull_meV_per_atom": 20, "magnetic_order": "ferromagnetic", "kind_of_order_is_decided_in_this_method": false}, "notes_on_the_results": {"notes": ["The density has maxima away from the nuclei, whose 0.78 electrons per formula unit belong to no atom.", "Some are so faint that a small change of the density could remove them. Sc has +0.80 e with them and about +0.60 without, so its charge is not settled.", "The basins leave out 5% of the cell, where the density is under 0.001 electrons per bohr³ or belongs to no atom.", "The remaining notes are on the crystal's structure and ground state.", "The magnetic order is undecided, since the lowest states are too close to rank with confidence."]}, "run_times": {"this_property": ["Our DFT code, r²SCAN single point with Bader charges (6 atoms, 676 k-points, spin-polarised): 57 s on 4 vCPUs (AMD EPYC)."]}}